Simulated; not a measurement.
{"formula": "LaAu2In2", "space_group": "I4/mmm", "property": "surface energy and work function", "of": {"face": "(0 0 1)", "terminations": ["2 In, with Au at 1.76 Å beneath it as cut", "Au, with La at 1.35 Å beneath it as cut"]}, "method": {"name": "r²SCAN on a slab", "program": "dft", "known_error": "In our r²SCAN tests, work functions were 0.2 eV too low on average and up to 0.7 (37 faces of 16 crystals), and five elements' mean surface energies within 21% of measurement; compounds' are untested."}, "notes": ["The surface stress is rough: in our test on one face of a metal, it went from 0.8 to 1.9 N/m with the mesh and the thickness.", "The cut breaks 20.7 Au–In (2.82 Å) and 20.7 La–In (3.81 Å) bonds per nm², for the two new faces together.", "The slab's two sides differ, so its energy and stress are their means, and any pair of numbers is in the order of the terminations.", "The slab is bare and stoichiometric. A learned potential (PET-OMat) chose its cut and starting positions, from which r²SCAN relaxed it, with its middle held. A reconstruction may have been missed, and no other thickness was tried.", "The values leave out spin–orbit coupling."], "values": {"mean_surface_energy_J_per_m2": 1.17, "work_function_eV": [4.31, 4.03], "mean_tensile_surface_stress_averaged_over_directions_N_per_m": 0.8, "outer_atoms_move_out_from_slab_middle_A": [{"In": 0.09}, {"Au": 0.0}]}, "structure": {"cell": {"a": 4.392, "c": 12.456}, "sites": [["La", "2a", 0, 0, 0], ["Au", "4e", 0, 0, 0.3916], ["In", "4d", 0, 0.5, 0.25]], "relaxed_in": "r²SCAN", "starting_structure": "a calculated one from the Alexandria database", "slab": {"atoms": 30, "thickness_A": 18.7, "surface_cell": {"a": 4.39, "b": 8.78, "gamma": 90.0}}}, "ground_state": {"method": "r²SCAN", "program": "dft", "energy_above_hull_meV_per_atom": 0, "magnetic_order": "none"}, "notes_on_the_results": {"notes": ["Relaxing forms new Au–Au bonds of 2.83 Å, and doubles the face's cell.", "Another cut of this face gives 1.18 J/m², as the mean of its two sides."]}, "run_times": {"this_property": ["The learned potential PET-OMat, first guess at the structure, which DFT may not use (5 atoms): 8 s on 4 vCPUs (AMD EPYC).", "The learned potential PET-OMat, screening and relaxations of candidate slabs, 3 runs (at most 112 atoms): from 39 s (1 face) to 3.1 min (12 faces) on 16 vCPUs, summing to 4.5 min.", "r²SCAN relaxation in a fixed cell, 5 runs (cell with vacuum): from 44 s (20 atoms, 81 k-points, 4 steps) to 2.0 min (40 atoms, 30 k-points, 5 steps) on 16 vCPUs, summing to 6.8 min.", "r²SCAN single point, 8 runs: from 43 s (30 atoms, 72 k-points, cell with vacuum) to 2.2 min (40 atoms, 56 k-points, cell with vacuum) on 16 vCPUs, summing to 9.5 min.", "r²SCAN single point, 2 runs (5 atoms): 89 s (1,664 k-points) and 94 s (1,728 k-points) on 4 vCPUs (Intel Xeon).", "Together these used 5.8 vCPU-hours.", "These runs were for 5 cuts of its faces together."]}}